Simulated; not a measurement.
{"formula": "Ba4Ru3O10", "space_group": "Cmce", "property": "a calculation that gave no result", "of": {"calculation": "magnetocrystalline anisotropy", "settings": {"functional": "r2SCAN", "self-consistent": false}}, "method": {"name": "magnetocrystalline anisotropy, for the crystal as relaxed in r²SCAN", "program": "dft"}, "notes": ["The remaining notes are on the crystal's structure and ground state.", "r²SCAN can choose the wrong magnetic order, or give one to a crystal that really has none."], "caution": "The crystal's structure or ground state is in some doubt; see the notes after the results.", "structure": {"cell": {"a": 5.779, "b": 13.271, "c": 13.104}, "sites": [["Ba", "8f", 0, 0.0352, 0.3619], ["Ba", "8f", 0, 0.2385, 0.111], ["Ru", "4a", 0, 0, 0], ["Ru", "8f", 0, 0.1241, 0.8509], ["O", "8e", 0.25, 0.3776, 0.25], ["O", "8f", 0, 0.0338, 0.1533], ["O", "8f", 0, 0.2319, 0.3537], ["O", "16g", 0.2295, 0.1114, 0.9638]], "relaxed_in": "r²SCAN", "starting_structure": "a calculated one from the Materials Project"}, "ground_state": {"method": "r²SCAN", "program": "dft", "energy_above_hull_meV_per_atom": 0, "magnetic_order": "antiferromagnetic"}, "notes_on_the_results": {"notes": ["The anisotropy is not settled, since the spins' response to spin–orbit coupling comes out unstable. An unstable response may be the method's fault, or the calculated collinear order may be no minimum.", "The remaining notes are on the crystal's structure and ground state.", "Without a U, the gap in r²SCAN of a compound with moments on an open d shell can be several times too narrow.", "The ground state leaves out spin–orbit coupling, which is strong on Ru, and can change or remove the moments, and with them the order and any gap."]}, "run_times": {"this_calculation": ["r²SCAN single point with force-theorem magnetic anisotropy, stopped by an error, 3 runs (34 atoms, 30 k-points, spin-polarised): 1.8 to 6.7 min each on 16 vCPUs, summing to 10 min."]}}